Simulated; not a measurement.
{"formula": "SrSb2F12", "space_group": "P-1", "property": "point defect", "of": {"defect": "Sb vacancy"}, "method": {"name": "r²SCAN+rVV10 supercell at one k-point, searched from several starting structures in PBEsol, corrected for its size, and set against HSE06's band edges", "program": "VASP 6.6.1, with our DFT code for the band edges and the permittivity, and pydefect 0.10.1 for the correction"}, "notes": ["Charges from +3 to −5 were calculated, in a supercell of 60 atoms whose images lie 9.6 Å apart. There, at one mean-value k-point, away from Γ, VASP relaxed 81 defect structures with PBEsol, and then, with r²SCAN+rVV10, the best at each charge that the defect held. A relaxation stops, often at its first step in the second functional, once it is predicted to gain under 4 meV more in the first or 8 meV in the second, and that gain is counted. One that runs out of steps may have up to 50 meV left. The size correction (after Kumagai and Oba) uses a static permittivity of 5.1 to 7.5 by axis.", "Only the nearest neighbours are listed, so longer bonds may be left out.", "The remaining notes are on the crystal's structure and ground state.", "The gap of a halide in r²SCAN+rVV10 is typically 25 to 35% too narrow, by our tests."], "caution": "Some of these results are doubtful; see the notes after them.", "values": {"stable_charges": null, "transition_levels": null, "formation_energy_with_fermi_level_at_valence_band_top_eV": null, "formation_energy_with_fermi_level_in_mid_gap_eV": null}, "structure": {"cell": {"a": 4.785, "b": 4.815, "c": 8.762, "alpha": 100.92, "beta": 91.37, "gamma": 97.77}, "sites": [["Sr", "1a", 0, 0, 0], ["Sb", "2i", 0.4113, 0.3062, 0.7246], ["F", "2i", 0.1704, 0.9541, 0.717], ["F", "2i", 0.1295, 0.4531, 0.8615], ["F", "2i", 0.2404, 0.4049, 0.555], ["F", "2i", 0.3559, 0.3358, 0.2115], ["F", "2i", 0.3041, 0.8594, 0.3832], ["F", "2i", 0.4425, 0.7946, 0.0872]], "relaxed_in": "r²SCAN+rVV10", "starting_structure": "a guess, made by putting other elements into another crystal's structure, and relaxing or resizing it with learned potentials"}, "ground_state": {"method": "r²SCAN+rVV10", "program": "our DFT code", "energy_above_hull_meV_per_atom": 0, "magnetic_order": "none"}, "notes_on_the_results": {"notes": ["The band edges are HSE06's, by our DFT code, 7.2 eV apart. Aligned by the mean electrostatic potential, HSE06's valence-band top lies 1.13 eV below r²SCAN+rVV10's, and its conduction-band bottom 0.50 eV above r²SCAN+rVV10's, whose gap is 5.61 eV with the supercell's settings. These values leave out spin–orbit coupling, which hardly changes the ground state's gap. Unless it is said below, a deep level stays put while those edges move, so its depth changes by that edge's shift.", "The defect's levels aren't settled, since at a charge of +1 and 0 a run didn't finish or didn't settle, and at a charge of +3, −3, −4 and −5 the whole cell rearranged. Started from the same rearrangement, the perfect supercell gains nothing that matters in PBEsol, so the rearrangement is the defect's own, and reaches too far for this cell.", "The study goes on without counting those runs of the defect, so none of the numbers below is settled. That leaves no calculated state at a charge of −4 and −5, though one there may be stable. It may lie far lower, so any formation energy below may be far too high, and any charge beyond those that were calculated is a guess. As the Fermi level rises through the gap, the defect's charge goes from +2 to +1, then 0, then −1, then −2, then −3. (+2/+1) lies 0.67 eV above the valence-band top and 6.57 eV below the conduction-band bottom. (+1/0) lies 2.31 eV above the valence-band top and 4.93 eV below the conduction-band bottom. (0/−1) lies 2.85 eV above the valence-band top and 4.39 eV below the conduction-band bottom. (−1/−2) lies 4.15 eV above the valence-band top and 3.09 eV below the conduction-band bottom. (−2/−3) lies 4.63 eV above the valence-band top and 2.61 eV below the conduction-band bottom.", "At a charge of −3, one Sr atom nearby moves 1.2 Å towards the site, and then has 7 F at 2.28 to 2.63 Å, and two F have formed a bond of 1.41 Å. At a charge of −2, with one unpaired electron and 98% of the atoms' spin on two F, one F atom nearby moves 1.2 Å away from the site, and then has 1 Sb at 2.01 Å, 3 F at 2.36 to 2.39 Å and 1 Sr at 2.43 Å, while 2 other F atoms move 0.8 to 1.2 Å, and two F have formed a bond of 1.42 Å. At a charge of −1, one F atom nearby moves 2.2 Å, and then has 1 F at 1.44 Å, while one other F atom moves 1.6 Å, and 4 atoms have between them formed 2 F–F bonds of 1.43 Å. At a charge of 0, with one unpaired electron and 64% of the atoms' spin on one F, one F atom nearby moves 2.3 Å, and then has 1 F at 1.81 Å, while one other F atom moves 1.4 Å, and 4 atoms have between them formed 2 F–F bonds of 1.41 to 1.59 Å. At a charge of +1, its 6 nearest F (at first 1.85 to 1.95 Å away) move by 0.1 to 0.4 Å inwards, and 6 atoms have between them formed 3 F–F bonds of 1.42 to 1.44 Å.", "Formation energy, not settled: 6.11 eV with the Fermi level in mid-gap (3.90 eV at the valence-band top and −3.21 eV at the conduction-band bottom), under the conditions of growth that favour the defect most, with a chemical potential, counted from the element at 0 K, of −9.88 eV for Sb, in equilibrium with F₂ gas at 1000 K and 1 bar and solid SrSbF₇ (structure by analogy). Under the conditions that favour it least, it costs 7.70 eV more. Where the energy is below zero, the defect would form until it had moved the Fermi level.", "At a charge of −2 the defect can capture a hole from the valence-band top, which frees 4.15 eV. Its luminescence isn't settled, since its levels aren't, so these numbers are only for information. The atoms then rearrange, by 15.4 amu^½ Å in mass-weighted distance, and give 2.69 eV to phonons, so the emission peaks at 1.46 eV. Of that relaxation, 0.53 eV is the correction for the cell's size, mostly for the ions' polarisation beyond it. The motion and its forces are only those within the cell. An atom moves by 1.5 Å or more, so that distance is too long if a like site lies nearer. By the forces that set off that motion, the phonons' mean energy is 14 meV, and so the Huang–Rhys factor is 195. That makes the band 0.45 eV wide at half its height in the cold, and 0.89 eV at 300 K. The two states' parabolas cross 0.20 eV up, which is the classical barrier to capture without light. Any error in HSE06's gap passes into these energies.", "At a charge of +3, +1, 0, −1, −2, −3, −4 and −5 at least one starting structure didn't settle, or rearranged the whole cell, and is left out. At a charge of −3 or above, the vacancy's holes can bond the anions around it in many ways. So further starting structures brought those anions together, or moved one towards the empty site. The most promising new structures, if any, were also relaxed in r²SCAN+rVV10, and count where it finds them clearly lower. A still lower one isn't ruled out.", "These further numbers aren't settled. States at a charge of +3, −3, −4 and −5 aren't counted, since the whole cell rearranged. If they are counted, then by r²SCAN+rVV10's own states, at +3, +2, +1, 0, −1, −2, −3, −4 and −5, (−2/−3) lies 3.04 eV below the conduction-band bottom, (−3/−4) lies 2.90 eV below the conduction-band bottom, (−4/−5) lies 0.24 eV below the conduction-band bottom and the uncounted state at a charge of +3 misses being stable by 0.44 eV.", "The remaining notes are on the crystal's structure and ground state.", "The crystal's relaxation moved far from the starting structure."], "on_the_method": {"known_error": "This sort of defect wasn't checked systematically, but donors' levels deeper than 0.1 eV were 0.4 eV from measured ones on average, and anion vacancies' 0.6 eV; formation energies were 0.5 eV off for Schottky and Frenkel pairs, nearly all in halides, and a like calculation of neutral oxygen vacancies was 0.8 eV off."}}, "run_times": {"this_property": ["Our DFT code, r²SCAN single point (15 atoms, 48 k-points): 12 s on 4 vCPUs (AMD EPYC).", "Our DFT code, r²SCAN single point (15 atoms, 216 k-points): 10 s on 16 vCPUs (AMD EPYC).", "Our DFT code, r²SCAN single point with band energies (15 atoms, 48 k-points, bands at 175 k-points): 14 s on 16 vCPUs (AMD EPYC).", "Our DFT code, r²SCAN single point with band energies (15 atoms, 48 k-points, bands at 15 k-points): 13 s on 4 vCPUs (AMD EPYC).", "Our DFT code, HSE06 single point with band energies (15 atoms, 32 k-points, bands at 3 k-points): 63 s on 16 vCPUs (AMD EPYC).", "Our DFT code, r²SCAN single point with band energies (15 atoms, 96 k-points, bands at 4 k-points): 14 s on 4 vCPUs (AMD EPYC).", "Our DFT code, r²SCAN DFPT Γ-point phonons, permittivity and Born charges with their ground state (15 atoms, 48 k-points, further k-points of its own for the field's response): 33 s on 16 vCPUs (Intel Xeon).", "pydefect, finite-size charge corrections, 81 runs: 2 to 4 s each on 4 vCPUs, summing to 3.1 min.", "Its runs, timed or not, include those on the perfect crystal, and any on an element, but not those behind its hull of competing phases."]}}